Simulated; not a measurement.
{"formula": "ScHf2InC", "space_group": "P4/mmm", "property": "plasma frequency and Fermi velocity", "method": {"name": "r²SCAN", "program": "The DFT code and BoltzTraP2 26.3.1", "known_error": "In our tests on 28 metals, its plasma frequencies missed the measured ones by 13% in the median and were mostly too high, most of all in the magnets Fe and FeSn, at 1.7 and 2.6 times the measured."}, "notes": ["BoltzTraP2 interpolated the bands from 210 irreducible k-points. The sums over the Fermi surface are at 300 K, without spin–orbit coupling. The plasma frequency is Drude's, unscreened. All electrons are taken to have one mean free path λ, which isn't calculated. Correlations that make electrons heavier are left out."], "structure": {"cell": {"a": 4.5, "c": 4.521}, "sites": [["Sc", "1a", 0, 0, 0], ["Hf", "2e", 0, 0.5, 0.5], ["In", "1c", 0.5, 0.5, 0], ["C", "1b", 0, 0, 0.5]], "relaxed_in": "r²SCAN", "starting_structure": "a calculated one from the Alexandria database"}, "values": {"plasma_frequency_eV": 3.76, "rms_fermi_velocity_1e5_m_per_s": 4.81, "resistivity_times_mean_free_path_1e-16_ohm_m2": 16.7, "lowest_plasma_frequency_eV": 3.69, "highest_plasma_frequency_eV": 3.91, "resistivity_times_mean_free_path_along_best_axis_1e-16_ohm_m2": 15.4, "resistivity_times_mean_free_path_along_worst_axis_1e-16_ohm_m2": 17.4}, "ground_state": {"method": "r²SCAN", "program": "dft", "energy_above_hull_meV_per_atom": 62, "magnetic_order": "none"}, "notes_on_the_results": {"notes": ["The plasma frequency is 3.69 eV in the ab plane and 3.91 along c, with a root mean square of 3.76. On their own k-mesh, these sums have 0.43 states per eV and atom at the Fermi level.", "The resistivity times λ is 17.4 × 10⁻¹⁶ Ω m² in the ab plane and 15.4 along c, with a harmonic mean of 16.7."]}, "run_times": {"this_property": ["r²SCAN single point with band energies, 3 runs (5 atoms, 432 k-points): from 13 s (bands at 90 k-points) to 23 s (bands at 320 k-points) on 4 vCPUs (AMD EPYC), summing to 52 s.", "BoltzTraP2, band interpolation and Boltzmann transport, 2 runs (5 atoms, 2 bands): 4 s (90 irreducible k-points) and 4 s (210 irreducible k-points) on 4 vCPUs (Intel Xeon).", "Together these used 4.0 vCPU-minutes."]}}